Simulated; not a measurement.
{"formula": "CuSCN", "space_group": "Pbca", "property": "an insulator's optical gap, which is its quasiparticle gap less the exciton's binding", "method": {"name": "G₀W₀ with the Bethe–Salpeter equation, starting from the crystal as relaxed in r²SCAN", "program": "dft", "as_run": ["Optical gap by G₀W₀ and the Bethe–Salpeter equation, in the DFT code, from r²SCAN's states on its structure from r²SCAN. Spin–orbit coupling, phonons and the ions' screening are left out."], "by_quantity": ["optical gap: G₀W₀ and the Bethe–Salpeter equation, for the lowest exciton, which may be dark or indirect"], "in_general": "The lowest singlet exciton's binding energy is taken off G₀W₀'s gap from r²SCAN. Spin–orbit coupling, phonons and the ions' screening are left out. The result missed 45 measured optical gaps above 3 eV by 0.4 eV on average, against HSE06's 0.8. It averaged 0.3 eV too low above 5 eV. Those tests extrapolated the basis, where this calculation takes the DFT code's correction for it, and their errors needn't hold where compact d or f levels form a band edge. The DFT code calculates the quasiparticle levels and solves the equation. Our own scripts extrapolate both in k-points, apply the DFT code's correction for the incomplete basis, subtract the binding from the gap, and use the Wannier–Mott formula for an exciton that is too wide.", "caveats": ["No parameter was fitted to measurement, but r²SCAN is G₀W₀'s usual start here because it came nearest to measured gaps in tests, which may have included this crystal."]}, "notes": ["Optical gap by G₀W₀ and the Bethe–Salpeter equation, in the DFT code, from r²SCAN's states on its structure from r²SCAN. Spin–orbit coupling, phonons and the ions' screening are left out."], "caution": "Some of these results are doubtful; see the notes after them.", "values": {"optical_gap_by_G₀W₀_and_the_Bethe–Salpeter_equation_in_eV": 3.67, "energy_of_the_lowest_direct_exciton_by_G₀W₀_and_the_Bethe–Salpeter_equation_in_eV": 3.67, "excess_of_the_least_direct_gap_over_the_band_gap_by_G₀W₀_before_the_exciton_in_eV": 0, "binding_energy_of_the_exciton_that_the_optical_gap_counts_in_eV": 0.35, "band_gap_by_G₀W₀_before_the_exciton_in_eV": 4.02, "is_found_to_have_a_dark_or_weak_lowest_exciton_with_no_bright_line_within_0.4_eV_(counted_as_no_if_its_brightness_isn't_calculated)": false}, "structure": {"cell": {"a": 6.581, "b": 10.969, "c": 7.146}, "sites": [["Cu", "8c", 0.1411, 0.1858, 0.1534], ["C", "8c", 0.1379, 0.5755, 0.7956], ["N", "8c", 0.1186, 0.0221, 0.2336], ["S", "8c", 0.1698, 0.7149, 0.8814]], "relaxed_in": "r²SCAN", "starting_structure": "a calculated one from the Materials Project"}, "notes_on_the_results": {"notes": ["Band gap by G₀W₀: 4.02 eV, direct, at Γ. In r²SCAN the conduction-band bottom lies elsewhere, at a point near k = (0, 0.5, 0.41). G₀W₀ puts the band there 0.19 eV above its own bottom. Here k is in the reciprocal axes of the conventional cell.", "G₀W₀ changes the order of r²SCAN's bands near the gap, so the lowest exciton isn't the one that r²SCAN's bands give, which is bound by 0.43 eV. On G₀W₀'s own levels, with an electronic permittivity of 4.54 in the random-phase approximation, the equation binds the lowest one by 0.35 eV below the least direct gap. That is from one coarse k-mesh, which tends to bind too strongly, and the exciton's brightness isn't known.", "Optical gap: 3.67 eV, with a numerical error of about 0.32 eV. That error's share from the basis isn't measured for this crystal, but is taken as 40% of G₀W₀'s correction for it, and at least 0.25 eV.", "The compact d levels of Cu converge very slowly with the basis in GW, so where they form a band edge, the gap rests on the DFT code's correction for that basis, and may be off by a few tenths of an eV."], "on_the_method": {"caveats": ["On G₀W₀'s own levels, with an electronic permittivity of 4.54 in the random-phase approximation, the equation binds the lowest one by 0.35 eV below the least direct gap. That is from one coarse k-mesh, which tends to bind too strongly, and the exciton's brightness isn't known.", "The compact d levels of Cu converge very slowly with the basis in GW, so where they form a band edge, the gap rests on the DFT code's correction for that basis, and may be off by a few tenths of an eV."], "uncertainty_of_the_calculation": {"optical gap": "0.32 eV"}}}, "run_times": {"this_calculation": ["G₀W₀@r²SCAN quasiparticle energies with their ground state (32 atoms, 8 k-points, 1,307 bands, 100 eV screening cutoff): 49 s on 16 vCPUs (AMD EPYC).", "G₀W₀@r²SCAN quasiparticle energies with their ground state (32 atoms, 16 k-points, 1,307 bands, 100 eV screening cutoff): 60 s on 60 vCPUs (AMD EPYC).", "G₀W₀@r²SCAN quasiparticle energies without the basis correction, with their ground state (32 atoms, 16 k-points, 1,307 bands, 100 eV screening cutoff): 82 s on 16 vCPUs (Intel Xeon).", "G₀W₀@r²SCAN quasiparticle energies with the basis correction, with their ground state (32 atoms, 16 k-points, 811 bands, 100 eV screening cutoff): 76 s on 16 vCPUs (Intel Xeon).", "r²SCAN single point with band energies (32 atoms, 24 k-points, bands at 2 k-points): 16 s on 4 vCPUs (AMD EPYC).", "r²SCAN single point with band energies, 2 runs (32 atoms, 72 k-points): 10 s (bands at 10 k-points) and 18 s (bands at 53 k-points) on 16 vCPUs.", "r²SCAN DFPT permittivity and Born charges with their ground state (32 atoms, 48 k-points, 192-point k-mesh for the field's response in a reduced basis): 6.2 min on 16 vCPUs (AMD EPYC).", "BSE@r²SCAN singlet and triplet excitons with their ground state and RPA screening, 4 runs (32 atoms, 34 valence and 12 conduction bands, 414 empty bands in the screening, 50 eV screening cutoff): from 99 s (12 k-points) to 11 min (54 k-points) on 16 vCPUs (AMD EPYC), summing to 17 min.", "BSE@r²SCAN singlet and triplet excitons with their ground state and RPA screening (32 atoms, 12 k-points, 80 valence and 47 conduction bands, 1,352 empty bands in the screening, 110 eV screening cutoff): 13 min on 32 vCPUs (AMD EPYC).", "BSE@G₀W₀@r²SCAN singlet exciton with its quasiparticle energies and ground state (32 atoms, 24 k-points, 34 valence and 12 conduction bands, 1,171 empty bands in the screening, 100 eV screening cutoff): 74 min on 16 vCPUs (Intel Xeon).", "Together these used 35 vCPU-hours."]}}